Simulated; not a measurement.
{"formula": "SrCoAl2", "space_group": "Cmcm", "property": "plasma frequency and Fermi velocity", "method": {"name": "r²SCAN", "program": "The DFT code and BoltzTraP2 26.3.1", "known_error": "In our tests on 28 metals, its plasma frequencies missed the measured ones by 13% in the median and were mostly too high, most of all in the magnets Fe and FeSn, at 1.7 and 2.6 times the measured."}, "notes": ["BoltzTraP2 interpolated the bands from 1463 irreducible k-points. The sums over the Fermi surface are at 300 K, without spin–orbit coupling. The plasma frequency is Drude's, unscreened. All electrons are taken to have one mean free path λ, which isn't calculated. Correlations that make electrons heavier are left out.", "These are the figures of the magnetic order that is given, and can change much with that order.", "The remaining notes are on the crystal's structure and ground state.", "r²SCAN puts the magnetic metals Cr, Fe and Co too low in energy beside many of their compounds, so one that has been made can seem unstable, most of all where that element is among its competing phases."], "caution": "The crystal's structure or ground state is in some doubt; see the notes after the results.", "structure": {"cell": {"a": 4.109, "b": 11.392, "c": 7.146}, "sites": [["Sr", "4c", 0, 0.044, 0.25], ["Co", "4c", 0, 0.7772, 0.25], ["Al", "8f", 0, 0.3114, 0.0651]], "relaxed_in": "r²SCAN", "starting_structure": "a calculated one from the Alexandria database"}, "values": {"plasma_frequency_eV": 3.0, "rms_fermi_velocity_1e5_m_per_s": 3.92, "resistivity_times_mean_free_path_1e-16_ohm_m2": 23.4, "lowest_plasma_frequency_eV": 1.17, "highest_plasma_frequency_eV": 4.0, "resistivity_times_mean_free_path_along_best_axis_1e-16_ohm_m2": 13.3, "resistivity_times_mean_free_path_along_worst_axis_1e-16_ohm_m2": 105}, "ground_state": {"method": "r²SCAN", "program": "dft", "energy_above_hull_meV_per_atom": 162, "magnetic_order": "antiferromagnetic"}, "notes_on_the_results": {"notes": ["The plasma frequency is 4.00 eV along a, 3.12 along c and 1.17 along b, with a root mean square of 3.00. On their own k-mesh, these sums have 0.47 states per eV and atom at the Fermi level.", "The resistivity times λ is 13.3 × 10⁻¹⁶ Ω m² along a, 23.2 along c and 105 along b, with a harmonic mean of 23.4.", "The remaining notes are on the crystal's structure and ground state.", "Only some starts reach its moments, and DFT often gives such a metal moments that the real one lacks, so this one's may not be real."]}, "run_times": {"this_property": ["r²SCAN single point with band energies, 8 runs (8 atoms, 540 k-points, spin-polarised): from 20 s (bands at 560 k-points) to 65 s (bands at 320 k-points) on 16 vCPUs, summing to 4.3 min.", "BoltzTraP2, band interpolation and Boltzmann transport, 4 runs (8 atoms, 12 bands): from 5 s (99 irreducible k-points) to 16 s (1,463 irreducible k-points) on 4 vCPUs (AMD EPYC), summing to 35 s.", "Together these used 72 vCPU-minutes."]}}